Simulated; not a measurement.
{"film": "amorphous Ga–Zn oxide (Ga:Zn = 1:5)", "defect": "an added water molecule", "series": "Water molecules in amorphous Ga–Zn oxide (Ga:Zn = 1:5), from site to site", "method": "Plane-wave PAW DFT in our DFT code, at the one k-point (¼, ¼, ¼) and at the film's own fixed lattice. r²SCAN found the structures, with the middle of a smooth cutoff at 330 eV in the searches and then at 540 eV. HSE06, DD-PBE0 and HISS are single points at those structures, at 510 eV. DD-PBE0 has 1/ε∞ = 0.288 of exact exchange, by the film's calculated ε∞, and HISS is a double range-separated hybrid. An even number of electrons was relaxed without spin, and then tested for a lower magnetic state in r²SCAN, but not in the hybrids. \"HSE06, relaxed\" is no single point, but has each structure converged again in HSE06. At each charge DFT relaxed starting structures about the site. Where a first round of those gave a form of the wanted sort, with an even number of electrons, a learned potential proposed more. The lowest form of that sort was taken, which needn't be the lowest in the cell. Where hops were searched, it then settled, step by step, into any lower minimum that it reaches with its charge kept, either over less than 0.2 eV or, if that minimum is no hop away, by a way no higher than its lowest hop. The film wasn't annealed about it. Only the neutral molecule was searched, whole or split into two hydroxyls. For those, each H in turn was also tried on every O within 6 Å of the chosen one, so they needn't be neighbours. The first starts lay within about 3.5 Å of the chosen O, and were followed wherever they relaxed to. No dispersion correction was added, which would lower a molecule's energy in the film. Its turning and rattling are treated as harmonic vibrations, which is crude in a wide void. A formation energy counts from the free molecule at rest. The edges are from a 2×2×2 mesh through Γ. Electrons that spread over more than a quarter of the atoms are the band's, and give no value. Atoms' charges and spins, lengths and harmonic wavenumbers are r²SCAN's, the last with all but the defect's own atoms held. A free energy adds the ideal gases, those atoms' modes and an O₂'s spin states, less the chosen O's three modes for each O of the film that those atoms include or replace, and no other change in the film's vibrations or edges. To see whether the glass itself had relaxed, each of r²SCAN's forms was undone and relaxed, which can miss a gain. A form one hop away wasn't, and may include one. It's the end of a hop that was recorded, and others may end lower. In, Ga and Zn count as bonded to O, F or N within 2.65, 2.35 and 2.5 Å, and to Cl within 0.35 more. Two anions are bonded within 2.1 Å, or 2.3 with Cl. A metal's count of O leaves out an added O₂. Its bond to O is broken or made if it passes that length by 0.15 Å on both sides. Coordinates are in Å from the middle of the defect's anions, or from the O that has most of a lone hole, as are a form's distances to the chosen site and to other forms. The film's change leaves out any atom that is added or taken out, with its bonds.", "film's_making": "The film is modelled by 7 cubic, periodic and stoichiometric cells of 150 atoms, with no surface and no hydrogen of their own. A learned potential cooled each from a melt, at 30 K/ps from 1,900 to 700 K, at no pressure. Most compositions were cooled more slowly, but those like this one then tend to crystallise. 1 more of this film's cells was dropped for beginning to crystallise. r²SCAN relaxed the cells to zero pressure, though a cube keeps a shear stress of about 1 GPa, and aged them: it put a vacancy (neutral, and +2) or a proton at each O, or a hydride beside each metal atom, relaxed, undid that and relaxed again, and kept any form that was over 0.04 eV lower with no O–O or metal–metal bond. A wider search can still find lower ones. A sputtered or ALD film isn't made so, and its structure may differ.", "known_errors": "At 30 sites of ten such defects in three compositions, r²SCAN's search was repeated with up to twice the starts and other random shakes. Of their 55 forms, 51 kept their energy within 0.05 eV. The other four differed by 0.3 to 0.5 eV (20 to 35% of r²SCAN's mean gap), two each way, so a search can miss a lower form. In cells four times as large, relaxed again in r²SCAN at the lower cutoff and with no new search, 55 formation energies moved by 0.13 eV, and 39 levels by 0.12 (root mean squares; both about 9% of that gap). Those of charged added O, of two holes and of two trapped electrons moved by up to 0.5. At the same structures, 16 r²SCAN levels differed in VASP by 0.04 eV, and 47 formation energies by 0.08 (root mean squares; 3 and 6% of that gap).", "lab_check": "No energy or level of this defect in an amorphous film was compared with a measurement, so those and their trends with composition are unchecked. In crystals, the enthalpies of making Zn(OH)₂, GaOOH and In(OH)₃ from their metals' oxides and water vapour were compared with measured ones, at 298 K and with r²SCAN's harmonic modes. HSE06's were 20% off (0.14 eV for each H₂O; a root mean square), within our bar of 0.2 eV, DD-PBE0's 19%, HISS's 18% and r²SCAN's 6%. HSE06's changes between metals were off by 97% of the measured changes (0.2 eV), which misses our bar of 50%, mostly as it binds GaOOH's water too weakly. The other hybrids' were about as far off, and r²SCAN's by 25%.", "cell": {"atoms": "Ga12 Zn60 O78", "side_Å": 12.41, "film's_density_g/cm³": 5.27}, "site": "cell 3, site 72, an O that was chosen beside its cell's widest void", "cell's_gap_eV": {"r²SCAN": 1.32, "HSE06": 2.51, "DD-PBE0": 3.58, "HISS": 3.39, "HSE06, relaxed": 2.53}, "charges": [{"charge": "0", "starting_structures": "162", "it_is": "two hydroxyls", "its_anions": [{"atom": "O", "its_metals_(and_how_many_O_each_has)": "Ga at 1.83 Å (4 O), Zn at 1.89 Å (4 O)", "Bader_charge_e": -1.31}, {"atom": "O", "its_metals_(and_how_many_O_each_has)": "Zn at 1.97 Å (4 O), Zn at 2.07 Å (4 O)", "Bader_charge_e": -1.24}], "hydrogen": [{"nearest_O_Å": 0.968, "next_O_Å": 2.73, "between_those_O_Å": 3.55, "nearest_O's_metals": "Zn at 1.97 Å (4 O), Zn at 2.07 Å (4 O)", "other_H_Å": 5.057, "Bader_charge_e": 0.58}, {"nearest_O_Å": 1.076, "next_O_Å": 1.35, "between_those_O_Å": 2.42, "nearest_O's_metals": "Ga at 1.83 Å (4 O), Zn at 1.89 Å (4 O)", "other_H_Å": 5.057, "Bader_charge_e": 0.65}], "from_the_chosen_site_Å": 2.22, "film's_change": {"furthest_move": "Zn by 1.60 Å", "move_over_0.5_Å": "3 Zn and 4 O", "bonds_broken": "4 Zn–O", "bonds_made": "1 Zn–O"}, "its_own_atoms'_wavenumbers_cm⁻¹": [3717, 1757, 1432, 1139, 934, 647, 478, 427, 420, 260, 178, 171], "formation_energy_eV": {"r²SCAN": -1.02, "HSE06": -0.73, "DD-PBE0": -0.76, "HISS": -0.86, "HSE06, relaxed": -0.73}, "to_add_for_a_free_energy_eV": {"against": "0.01 bar of H₂O"}, "lowest_form_of_the_other_sort": {"it_is": "a whole molecule", "its_anions": [{"atom": "O", "its_metals_(and_how_many_O_each_has)": "Zn at 2.09 Å (5 O)", "Bader_charge_e": -1.25}], "hydrogen": [{"nearest_O_Å": 0.968, "next_O_Å": 2.4, "between_those_O_Å": 3.05, "nearest_O's_metals": "Zn at 2.09 Å (5 O)", "other_H_Å": 1.564, "Bader_charge_e": 0.61}, {"nearest_O_Å": 0.995, "next_O_Å": 1.72, "between_those_O_Å": 2.7, "nearest_O's_metals": "Zn at 2.09 Å (5 O)", "other_H_Å": 1.564, "Bader_charge_e": 0.64}], "from_the_chosen_site_Å": 3.37, "film's_change": {"furthest_move": "O by 0.24 Å"}, "its_own_atoms'_wavenumbers_cm⁻¹": [3723, 3133, 1646, 830, 606, 451, 305, 216, 105], "formation_energy_eV": {"r²SCAN": -0.98, "HSE06": -0.68, "DD-PBE0": -0.69, "HISS": -0.74, "HSE06, relaxed": -0.68}, "to_add_for_a_free_energy_eV": {"against": "0.01 bar of H₂O", "100 °C": 0.8}}}], "two_hydroxyls_over_the_whole_molecule_eV": {"r²SCAN": -0.04, "HSE06": -0.05, "DD-PBE0": -0.06, "HISS": -0.12, "HSE06, relaxed": -0.05}, "notes": ["At charge 0, the film doesn't go back once the defect is undone, but in r²SCAN stays 0.47 eV over where it began."], "note_on_the_runs": "A run of rough relaxations has up to four, with the time of all and the steps of the longest.", "run_times": ["rough r²SCAN relaxations of a search, in our DFT code, 46 runs (150 to 153 atoms): 53 to 3,250 s each on 4 vCPUs (AMD EPYC, Intel Xeon).", "relaxations with a learned potential, and not DFT (153 atoms): 4 s on one shared H100.", "r²SCAN relaxation and single point, in our DFT code, 4 runs (150 to 153 atoms): 195 to 432 s each on 8 vCPUs (AMD EPYC, Intel Xeon).", "single points in HSE06, DD-PBE0, HISS, with the search for lower states, in our DFT code, 3 runs (150 to 153 atoms): 35 to 57 s each on one H100.", "HSE06 relaxation and single point, in our DFT code, 3 runs (150 to 153 atoms): 21 s each on one H100.", "r²SCAN force constants by finite differences, in our DFT code, 3 runs (150 to 153 atoms): 206 to 575 s each on 8 vCPUs (AMD EPYC, Intel Xeon).", "the molecule H₂O in each method, with its modes, in our DFT code (3 atoms): 207 s on 8 vCPUs (AMD EPYC 9755).", "single points in r²SCAN, HSE06, DD-PBE0, HISS, with the search for lower states, in our DFT code (150 atoms): 154 s on one H100.", "single points in HSE06, with the search for lower states, in our DFT code (150 atoms): 33 s on one H100."]}